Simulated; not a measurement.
{"formula": "Al16Si2B6O37", "space_group": "C2/m", "property": "elastic stiffness", "method": {"name": "r²SCAN, from the stresses under strains of about 1% with the atoms relaxed, at 0 K", "program": "dft", "known_error": "In our tests of r²SCAN on semiconductors and insulators without moments, the bulk modulus was typically 6% from the measured one (167 crystals), and the shear modulus 4%, mostly too high (57)."}, "notes": ["The constants are the independent ones, in Voigt's notation, with x along a and y in the plane of a and b.", "The first three moduli are a polycrystal's, as Hill's means of Reuss's and Voigt's bounds, and they give the sound speeds and the Debye temperature. The hydrostatic bulk modulus is a single crystal's, in the limit of zero pressure. The minimum conductivity is Cahill's estimate of what vibrations alone would carry in the same solid fully disordered, at high temperature, and isn't the crystal's.", "An elastically stable crystal can still have unstable vibrations.", "The remaining notes are on the crystal's structure and ground state.", "The gap in r²SCAN is typically 20 to 30% too narrow, by our tests."], "structure": {"cell": {"a": 14.766, "b": 5.571, "c": 15.081, "beta": 92.12}, "sites": [["Al", "4e", 0.25, 0.25, 0], ["Al", "4f", 0.25, 0.25, 0.5], ["Al", "4i", 0.0709, 0, 0.5676], ["Al", "4i", 0.1773, 0, 0.8419], ["Al", "4i", 0.3103, 0, 0.6575], ["Al", "4i", 0.3683, 0, 0.8372], ["Al", "8j", 0.0038, 0.246, 0.7421], ["Si", "4i", 0.0746, 0, 0.0809], ["B", "4i", 0.1216, 0, 0.3821], ["B", "4i", 0.3647, 0, 0.1365], ["B", "4i", 0.3973, 0, 0.3982], ["O", "2a", 0, 0, 0], ["O", "4i", 0.0555, 0, 0.4504], ["O", "4i", 0.0703, 0, 0.298], ["O", "4i", 0.0753, 0, 0.7818], ["O", "4i", 0.1763, 0, 0.0422], ["O", "4i", 0.1975, 0, 0.5619], ["O", "4i", 0.2652, 0, 0.7667], ["O", "4i", 0.2958, 0, 0.9335], ["O", "4i", 0.3318, 0, 0.4593], ["O", "4i", 0.4236, 0, 0.2073], ["O", "4i", 0.4236, 0, 0.722], ["O", "8j", 0.0642, 0.239, 0.141], ["O", "8j", 0.0673, 0.2847, 0.6328], ["O", "8j", 0.1674, 0.2878, 0.8998], ["O", "8j", 0.1796, 0.2154, 0.3936]], "relaxed_in": "r²SCAN", "starting_structure": "a calculated one from the Open Quantum Materials Database"}, "values": {"bulk_modulus_GPa": 169, "shear_modulus_GPa": 97.2, "young_modulus_GPa": 245, "poisson_ratio": 0.26, "elastically_stable": true, "elastic_constants_GPa": {"C11": 238, "C12": 91.7, "C13": 111, "C22": 392, "C23": 127, "C33": 265, "C44": 109, "C55": 98.7, "C66": 102, "C15": -5.2, "C25": 17.4, "C35": 8.9, "C46": 8.6}, "density_g_per_cm3": 3.07, "hydrostatic_bulk_modulus_GPa": 165, "bulk_modulus_bounds_GPa": [165, 173], "shear_modulus_bounds_GPa": [94.8, 99.6], "universal_anisotropy_index": 0.3, "bulk_over_shear_modulus": 1.74, "young_moduli_along_x_y_z_GPa": [186, 321, 192], "linear_compressibilities_along_x_y_z_per_TPa": [2.77, 1.26, 2.02], "longitudinal_sound_speed_km_per_s": 9.87, "transverse_sound_speed_km_per_s": 5.63, "mean_sound_speed_km_per_s": 6.26, "debye_temperature_K": 860, "minimum_lattice_thermal_conductivity_W_per_m_K": 2.5}, "ground_state": {"method": "r²SCAN", "program": "dft", "energy_above_hull_meV_per_atom": 0, "magnetic_order": "none"}, "run_times": {"this_property": ["r²SCAN relaxation in a fixed cell for the elastic constants, 9 runs (61 atoms, 40 k-points): from 19 s (3 steps) to 2.1 min (6 steps) on 16 vCPUs, summing to 10 min."]}}